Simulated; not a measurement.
{"formula": "Tl3CuMn2Cl9", "space_group": "C2/m", "property": "a calculation that gave no result", "of": {"calculation": "a fit to the energies of spin orders", "settings": {"transition": "Néel"}}, "method": {"name": "a fit to the energies of spin orders, for the crystal as relaxed in r²SCAN+U (U = 1.7 eV on Mn)", "program": "The DFT code for the ground state"}, "notes": ["The remaining notes are on the crystal's structure and ground state.", "r²SCAN binds monovalent Cu in halides too weakly against divalent Cu and the metal, by 0.3 to 0.5 eV for each Cu atom in our tests against measurement. So it makes the real CuCl, CuBr and CuI unstable, and halides with less Cu too stable.", "r²SCAN+U can choose the wrong magnetic order, or give one to a crystal that really has none."], "caution": "The crystal's structure or ground state is in some doubt; see the notes after the results.", "structure": {"cell": {"a": 12.395, "b": 6.926, "c": 8.608, "beta": 92.08}, "sites": [["Tl", "2a", 0, 0, 0], ["Tl", "4i", 0.3283, 0, 0.6676], ["Cu", "2c", 0, 0, 0.5], ["Mn", "4i", 0.3386, 0, 0.1722], ["Cl", "2b", 0, 0.5, 0], ["Cl", "4e", 0.25, 0.25, 0], ["Cl", "4i", 0.1885, 0, 0.3452], ["Cl", "8j", 0.067, 0.2381, 0.6685]], "relaxed_in": "r²SCAN+U (U = 1.7 eV on Mn)", "starting_structure": "a calculated one from the Alexandria database"}, "ground_state": {"method": "r²SCAN+U", "program": "dft", "energy_above_hull_meV_per_atom": 19, "magnetic_order": "antiferromagnetic"}, "notes_on_the_results": {"notes": ["The calculation in r²SCAN+U (U = 1.7 eV on Mn) gave no ordering temperature. The couplings were to be fitted to the energies of collinear orders. 14 runs were made, in cells of up to 60 atoms, of which 5 are left out, for moments that changed their sizes or directions. The k-meshes have 16 to 32 points. That leaves too few to fix the couplings, so there are no values. Spins that turn over or change size with their order don't follow a Heisenberg model.", "The remaining notes are on the crystal's structure and ground state.", "The crystal's relaxation began in space group P-3m1 with 15 atoms in the primitive cell, and didn't keep that symmetry.", "Against the structure on which the magnetic orders were first compared, the lowest one's relaxation strains the crystal by up to 3.3% and shifts atoms by up to 0.30 Å.", "The ground state's band edges weren't searched for again with spin–orbit coupling, so its gap with that may be too wide.", "The crystal has moments on Cu, which has no U, and in our tests on such compounds the gap in r²SCAN+U was typically a third of HSE06's."]}, "run_times": {"this_calculation": ["r²SCAN+U single point, 14 runs (spin-polarised): from 30 s (30 atoms, 32 k-points) to 2.6 min (60 atoms, 16 k-points) on 16 vCPUs (Intel Xeon), summing to 16 min."]}}